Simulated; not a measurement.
{"formula": "NaGaO2", "space_group": "R-3m", "property": "lattice thermal conductivity", "of": {"temperature_K": 600}, "method": {"name": "the phonons' Boltzmann equation with three-phonon, four-phonon and isotope scattering, and wave-like tunnelling between branches, on forces from r²SCAN", "program": "The DFT code, phono3py 4.13 and FourPhonon 1.3, with our own scripts for the force constants", "known_error": "In our test of r²SCAN near 300 K on 7 crystals with such strongly damped phonons, it was typically a factor of 1.4 from the measured value, and mostly too low."}, "notes": ["The crystal is taken as perfectly ordered, and any mixing of its elements on one kind of site, as in a solid solution, would usually lower the conductivity, and greatly if their masses differ widely.", "The conductivity is a mean over directions, for the perfect lattice as it is at 0 K, whether or not that survives to this temperature.", "The force constants were fitted to the forces in 108 randomly displaced supercells, with Born charges found by perturbation theory with r²SCAN.", "The strongest bonds set the cubic forces' share, which says little of a loosely held atom.", "The carriers' medians are weighted by the heat that each mode carries, and that of the free path needn't be the product of the other two. These medians follow whichever modes still carry the heat, so more scattering can raise them.", "Branches are counted from the lowest at each wavevector.", "The phonons' mesh has 3,969 wavevectors, and a listed mode's share of the heat is that of all its equivalent wavevectors together. The modes nearest Γ also stand for the longer waves that the mesh misses, so their shares, and those of the lowest frequencies, depend on the mesh.", "Tunnelling between branches is in the conductivity, and is left out of the shares of the heat and of the medians.", "Wavevectors q are in the reciprocal axes of the conventional cell.", "The remaining notes are on the crystal's structure and ground state.", "The gap in r²SCAN is typically 20 to 30% too narrow, by our tests."], "caution": "Some of these results are doubtful; see the notes after them.", "structure": {"cell": {"a": 2.977, "c": 15.946}, "sites": [["Na", "3a", 0, 0, 0], ["Ga", "3b", 0, 0, 0.5], ["O", "6c", 0, 0, 0.2328]], "relaxed_in": "r²SCAN", "starting_structure": "a calculated one from the Materials Cloud three-dimensional crystals database, as copied in the data set Massive Atomic Diversity"}, "values": {"conductivity_W_per_m_K": 5.7, "conductivity_by_axis_W_per_m_K": {"a": 6.8, "b": 6.8, "c": 3.6}, "isotopically_pure_conductivity_W_per_m_K": 5.8, "conductivity_in_100_nm_grains_W_per_m_K": 4.8, "conductivity_by_axis_within_one_100_nm_grain_W_per_m_K": {"a": 5.9, "b": 5.9, "c": 2.7}, "frequency_below_which_heat_is_carried_in_100_nm_grains_cm-1": {"50%": 138, "90%": 306}, "percent_of_heat_by_the_lowest_three_branches_in_100_nm_grains": 72, "lattice_thermal_diffusivity_mm2_per_s": 1.5, "isochoric_heat_capacity_MJ_per_m3_K": 3.81, "heat_carriers": {"median_free_path_nm": 8.3, "median_speed_km_per_s": 3.9, "median_lifetime_ps": 1.9, "percent_of_heat_capacity_that_carries_half_the_heat": 1.9}, "frequency_below_which_heat_is_carried_cm-1": {"50%": 122, "90%": 283}, "percent_of_heat_by_frequency_cm-1": {"0 to 50": 18, "50 to 100": 23, "100 to 150": 21, "150 to 200": 14, "200 to 250": 11, "250 to 300": 5, "300 to 350": 2, "350 to 400": 2, "over 400": 5}, "percent_of_heat_by_branch": {"1": 15, "2": 33, "3": 29, "4": 7, "5": 6, "6": 3, "7 to 12": 7}, "modes_that_carry_the_most_heat": [{"branch": 3, "at": "q = (1/21, 0, 0)", "equivalent_wavevectors": 6, "frequency_cm-1": 47, "speed_km_per_s": 7.6, "lifetime_ps": 18, "percent_of_heat": 4.9}, {"branch": 3, "at": "q = (0, 0, 1/3)", "equivalent_wavevectors": 2, "frequency_cm-1": 47, "speed_km_per_s": 6.6, "lifetime_ps": 25, "percent_of_heat": 2.3}, {"branch": 2, "at": "q = (0, 1/21, 1/3)", "equivalent_wavevectors": 6, "frequency_cm-1": 41, "speed_km_per_s": 4.4, "lifetime_ps": 25, "percent_of_heat": 2.3}, {"branch": 2, "at": "q = (1/21, 0, 1/3)", "equivalent_wavevectors": 6, "frequency_cm-1": 42, "speed_km_per_s": 4.4, "lifetime_ps": 22, "percent_of_heat": 2.0}, {"branch": 2, "at": "q = (1/21, 0, 0)", "equivalent_wavevectors": 6, "frequency_cm-1": 26, "speed_km_per_s": 4.2, "lifetime_ps": 23, "percent_of_heat": 2.0}, {"branch": 3, "at": "q = (0, 1/21, 1/3)", "equivalent_wavevectors": 6, "frequency_cm-1": 62, "speed_km_per_s": 6.6, "lifetime_ps": 8.1, "percent_of_heat": 1.7}, {"branch": 3, "at": "q = (1/21, 1/21, 1/3)", "equivalent_wavevectors": 12, "frequency_cm-1": 88, "speed_km_per_s": 6.9, "lifetime_ps": 4.0, "percent_of_heat": 1.4}, {"branch": 3, "at": "q = (1/21, 1/21, 0)", "equivalent_wavevectors": 6, "frequency_cm-1": 81, "speed_km_per_s": 7.4, "lifetime_ps": 6.3, "percent_of_heat": 1.3}], "heat_capacity_weighted_anharmonic_linewidth_percent_of_frequency": 5.4, "cubic_forces_at_classical_thermal_displacements_percent_of_harmonic": 23, "four_phonon_percent_of_heat_carrying_phonons_scattering": 11, "tunnelling_percent_of_conductivity": 7}, "ground_state": {"method": "r²SCAN", "program": "dft", "energy_above_hull_meV_per_atom": 16, "magnetic_order": "none"}, "notes_on_the_results": {"notes": ["The conductivity would be 12% higher without four-phonon scattering, and 2% lower in the relaxation-time approximation.", "Our own correction for the longest sound waves, which phono3py's mesh samples poorly, gives 8% of the conductivity.", "The grains' walls are taken to scatter every phonon. The conductivity in grains includes 0.42 W/(m K) of tunnelling, which was calculated again with the walls' scattering added to the modes' widths. The values by axis within one grain include tunnelling.", "Tunnelling isn't calculated again for the mean values without four-phonon scattering and with one isotope of each element, but is held at 0.41 W/(m K).", "By the fitted force constants, the lowest optical mode at Γ is 178 cm⁻¹, moving the atoms mostly perpendicular to c, with 76% of its kinetic energy on Na and 24% on Ga; and the lowest mode of the waves that double the cell, at q = (0, 0, 3/2), is 81 cm⁻¹, moving the atoms mostly perpendicular to c, with 77% of its kinetic energy on Ga and 23% on O. A mode can be low because its atoms are heavy, so these shares needn't show which atom is held most loosely.", "At 600 K its phonons are strongly damped. Heat then also shifts their frequencies, which is left out, and can change the value by a third or more.", "A separate calculation of its harmonic spectrum, by frozen waves, found no imaginary mode at its own wavevectors.", "The remaining notes are on the crystal's structure and ground state.", "The crystal lies 16 meV per atom above another structure of this formula, a measured one (COD 1535667) in space group Pna2_1."]}, "run_times": {"this_property": ["Drawing of randomly displaced supercells: 1 s on 4 vCPUs (AMD EPYC).", "r²SCAN single point, 112 runs: from 4 s (16 atoms, 2×2×2 k-mesh) to 16 s (32 atoms, 24 k-points) on 4 vCPUs (AMD EPYC), summing to 14 min.", "r²SCAN DFPT permittivity and Born charges with their ground state (4 atoms, 256 k-points, further k-points of its own for the field's response): 10 s on 4 vCPUs (AMD EPYC).", "phono3py and FourPhonon, phonon Boltzmann transport with three-phonon scattering and randomly sampled four-phonon processes, after a fit of force constants to given forces (4 atoms, 3,969 three-phonon q-points): 8.7 min on 16 vCPUs (AMD EPYC).", "Together these used 3.3 vCPU-hours."]}}